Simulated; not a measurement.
{"formula": "BaPtS2", "space_group": "Cmcm", "property": "refractive index and optical absorption", "method": {"name": "r²SCAN+rVV10 by independent particles, moved to HSE06's gap, without excitons, local fields, phonons or spin–orbit coupling", "program": "dft", "known_error": "In our tests on 54 crystals with direct gaps over 1.2 eV, it missed the refractive index measured below the gap by 3% on average, while Abbe numbers were about a quarter too high, and absorption near the edge was often only half the measured."}, "notes": ["The onsets share the error of HSE06's gap. In our tests on nine compounds of Pd, Pt or Ir without moments, none an oxide, fluoride or chloride, HSE06 missed the measured gap by 0.3 eV on average, either way."], "caution": "Some of these results are doubtful; see the notes after them.", "values": {"refractive_index_at_long_wavelengths": 2.68, "electronic_permittivity": 7.17, "refractive_index_at_589_nm": 2.91, "refractive_index_at_589_nm_by_polarisation": {"along a": 2.98, "along b": 2.47, "along c": 3.27}, "birefringence_at_long_wavelengths": 0.532, "birefringence_at_589_nm": 0.793, "abbe_number": null, "onset_of_direct_absorption_at_1_per_μm_eV": 1.55, "onset_above_band_gap_eV": 0.65, "onset_of_direct_absorption_at_10_per_μm_eV": 2.84, "direct_absorption_at_589_nm_per_μm": 6.6, "efficiency_of_an_ideal_solar_cell_0.5_μm_thick_by_direct_absorption_percent": 19.4}, "structure": {"cell": {"a": 6.713, "b": 10.636, "c": 5.701}, "sites": [["Ba", "4c", 0, 0.3483, 0.25], ["Pt", "4a", 0, 0, 0], ["S", "8g", 0.238, 0.095, 0.25]], "relaxed_in": "r²SCAN+rVV10", "starting_structure": "a calculated one from the Alexandria database"}, "ground_state": {"method": "r²SCAN+rVV10", "program": "dft", "energy_above_hull_meV_per_atom": 77, "magnetic_order": "none"}, "notes_on_the_results": {"notes": ["Every transition is moved up by 0.73 eV, which makes the least direct gap 0.90 eV, as in HSE06. That is also its band gap.", "The transition across r²SCAN+rVV10's least direct gap, at Γ, is forbidden or nearly so: its Kane energy 2|p|²/m is under 0.01 eV. The first transition at that point whose mean Kane energy is 1 eV or more lies 0.74 eV higher.", "Direct absorption that is under 1 per μm, but can still matter in a thick piece, begins at the least direct gap of 0.90 eV.", "Some polarisation reaches 1 per μm at 1.41 eV, and at 2.06 eV all of them do, a spread of 0.65 eV. By axis, it is first reached at 2.06 eV along a, 1.41 eV along b and 1.58 eV along c.", "Up to 8 eV, the mean ε₂, smoothed by 0.1 eV, has peaks of 1.7 at 2.1 eV, 8.4 at 3.2 eV, 5.5 at 4.5 eV and 7.0 at 6.0 eV.", "Light of 589 nm lies above the direct gap, so the index there is the real part of a complex one, which we haven't tested and which can change fast with the wavelength. The mean index rises by 0.1233 from 656 to 486 nm, for an Abbe number of 15.5, which doesn't count, since the crystal absorbs at or near those wavelengths.", "Sunlight (AM1.5G) offers 52.1 mA/cm² above the band gap of 0.90 eV, of which a film 500 nm thick on a mirror, with no reflection at its front, absorbs 34.9. With only the radiative loss of a perfect absorber with that gap, a film's efficiency would be 19.4%. That is as uncertain as the absorption near the edge.", "The shift exceeds the gap that it corrects, so the strength of the absorption near the edge is uncertain. If p, d or f levels of Pt form a band edge, spin–orbit coupling mixes them, which can brighten a weak or forbidden transition, though not one that parity forbids, and can shrink the spread between polarisations.", "The remaining notes are on the crystal's structure and ground state.", "In r²SCAN+rVV10, a gap as narrow as this crystal's is often half the real one, or less."]}, "run_times": {"this_property": ["HSE06 single point with band energies, 2 runs (8 atoms, 105 k-points): 20 s (bands at 3 k-points) and 22 s (bands at 5 k-points) on 16 vCPUs (AMD EPYC).", "HSE06 single point (8 atoms, 105 k-points): 14 s on 16 vCPUs (AMD EPYC).", "r²SCAN+rVV10 single point with independent-particle optics (8 atoms, 160 k-points, 80-point k-mesh for the optics, 98 bands, k·p interpolation between the k-points): 48 s on 4 vCPUs (AMD EPYC).", "r²SCAN+rVV10 single point with independent-particle optics (8 atoms, 160 k-points, 1 k-point for the optics, 31 empty bands): 24 s on 4 vCPUs (AMD EPYC).", "Together these used 20 vCPU-minutes."]}}